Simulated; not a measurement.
{"formula": "Y2TiPt4Al3", "space_group": "P-4m2", "property": "relaxed structure and formation energy", "method": {"name": "r²SCAN", "program": "dft", "known_error": "On alloys and other crystals with few anions or none in our tests, it missed measured formation enthalpies by 0.05 eV per atom and volumes by 1.5% on average. Its competing phases and elements may have used any of our builds. Put on one zero, their energies agreed within 0.13 meV per atom in nine of ten, but about one magnetic run in fifty ended in another state."}, "notes": ["A learned potential took the relaxation's first steps, and DFT finished it. No distortion of lower symmetry was looked for, except any that an order of spins or orbitals brings, so the crystal may be unstable against one.", "The values with spin–orbit coupling rest on a further run, with no atom moved and the spins started along c. All the others leave it out.", "The hull is built from a list of measured and predicted phases of these elements, in the same method. Most of those were relaxed by a learned potential and then loosely by DFT, which in a few left the potential's cell as it was.", "In our tests the cohesive energies of 22 transition metals missed by 0.4 eV per atom on average, and a compound carries its elements' errors in proportion.", "The states at the Fermi level are averaged over about 0.1 eV.", "A label such as Pt1 counts that element's sites, in the structure's order.", "The formation energy is relative to hcp Y (ferromagnetic in r²SCAN, unlike the real metal; the moments lower that metal by about 40 meV per Y atom), ω-Ti (lower in r²SCAN than its usual form), fcc Pt and fcc Al.", "Our list of phases has no other structure of this formula, so none was compared.", "r²SCAN can give a metal moments that are too large, or that the real one lacks, and can choose the wrong order."], "values": {"formation_energy_eV_per_atom": -1.147, "energy_above_hull_meV_per_atom": 40, "cohesive_energy_eV_per_atom": 5.79, "band_gap_eV": 0.0, "states_at_fermi_level_per_eV_per_atom": 0.63, "unenhanced_sommerfeld_coefficient_mJ_per_K2_per_mol_of_atoms": 1.5, "density_g_per_cm3": 9.76, "volume_Å3_per_atom": 18.49, "magnetic_order": "antiferromagnetic", "kind_of_order_is_decided_in_this_method": true, "net_moment_μB_per_formula_unit": 0.0, "formation_energy_with_spin_orbit_eV_per_atom": -1.141, "band_gap_with_spin_orbit_eV": 0.0, "states_at_fermi_level_with_spin_orbit_per_eV_per_atom": 0.69, "dimensions_of_bonding": 3, "is_polar": false, "nearest_neighbours_Å": {"Pt–Al": 2.45, "Ti–Pt": 2.57, "Y–Pt": 3.18}, "neighbours": {"Y": "8 Pt (4 at 3.18 and 4 at 3.35 Å), 6 Al (4 at 3.19 and 2 at 3.42 Å) and 2 Ti at 3.42 Å", "Ti": "4 Pt at 2.57 Å, 4 Al at 2.94 Å and 4 Y at 3.42 Å [distorted cuboctahedron]", "Pt1 and Pt2": "4 Al at 2.50 Å, 4 Pt at 2.94 Å and 4 Y at 3.35 Å [distorted cuboctahedron]", "Pt3": "3 Al (1 at 2.45 and 2 at 2.57 Å), 2 Ti at 2.57 Å and 4 Y at 3.18 Å", "Al1": "4 Pt at 2.57 Å, 4 Ti at 2.94 Å and 4 Y at 3.42 Å [distorted cuboctahedron]", "Al2": "5 Pt (1 at 2.45 and 4 at 2.50 Å) and 4 Y at 3.19 Å"}, "lowest_mixture_of_other_formulas": [{"formula": "Y2Pt4Al3", "space_group": "Cmce", "share_of_atoms": 0.45, "formation_energy_eV_per_atom": -1.257, "structure_is_from": "Alexandria"}, {"formula": "YPtAl", "space_group": "Pnma", "share_of_atoms": 0.3, "formation_energy_eV_per_atom": -1.241, "structure_is_from": "the Materials Project"}, {"formula": "TiPtAl", "space_group": "P-62c", "share_of_atoms": 0.15, "formation_energy_eV_per_atom": -0.994, "structure_is_by_analogy": true}, {"formula": "TiPt", "space_group": "P2_1/m", "share_of_atoms": 0.1, "formation_energy_eV_per_atom": -1.005, "structure_is_by_analogy": true}], "energy_above_that_mixture_meV_per_atom": 40}, "structure": {"cell": {"a": 4.162, "c": 10.674}, "sites": [["Y", "2g", 0, 0.5, 0.2541], ["Ti", "1a", 0, 0, 0], ["Pt", "1c", 0.5, 0.5, 0.5], ["Pt", "1d", 0, 0, 0.5], ["Pt", "2g", 0, 0.5, 0.8594], ["Al", "1b", 0.5, 0.5, 0], ["Al", "2g", 0, 0.5, 0.6296]], "relaxed_in": "r²SCAN", "before_relaxation": {"source": "a calculated one from the Alexandria database", "space_group": "P-4m2", "cell": {"a": 4.138, "c": 10.918}, "sites": [["Y", "2g", 0, 0.5, 0.2545], ["Ti", "1a", 0, 0, 0], ["Pt", "1c", 0.5, 0.5, 0.5], ["Pt", "1d", 0, 0, 0.5], ["Pt", "2g", 0, 0.5, 0.8581], ["Al", "1b", 0.5, 0.5, 0], ["Al", "2g", 0, 0.5, 0.631]]}}, "run_times": {"relaxation_and_ground_state": ["The learned potential PET-MAD, first guess at the structure, which DFT may not use (10 atoms): 19 s on 4 vCPUs (AMD EPYC).", "r²SCAN single point, 6 runs (10 atoms): from 19 s (196 k-points, light settings) to 48 s (256 k-points, spin-polarised, light settings) on 4 vCPUs (Intel Xeon), summing to 3.5 min.", "r²SCAN single point, 5 runs (spin-polarised): from 9 s (20 atoms, 98 k-points, light settings) to 29 s (40 atoms, 64 k-points, light settings) on 16 vCPUs (AMD EPYC), summing to 85 s.", "r²SCAN relaxation, 2 runs (10 atoms, spin-polarised): 14 s (196 k-points, 6 steps) and 22 s (576 k-points, 5 steps) on 16 vCPUs (AMD EPYC).", "r²SCAN single point, 4 runs (20 atoms, spin-polarised, light settings): from 25 s (108 k-points) to 2.2 min (128 k-points) on 16 vCPUs, summing to 4.7 min.", "r²SCAN single point with band energies (20 atoms, 288 k-points, bands at 77 k-points, spin-polarised): 44 s on 16 vCPUs (AMD EPYC).", "r²SCAN single point with density of states (20 atoms, 50 k-points, 400-point k-mesh for the density of states, spin-polarised): 17 s on 16 vCPUs (AMD EPYC).", "r²SCAN+SOC single point with density of states (20 atoms, 50 k-points, 400-point k-mesh for the density of states): 1.8 min on 16 vCPUs (Intel Xeon).", "Together these used 2.8 vCPU-hours."]}}